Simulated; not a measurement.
{"formula": "TaWSe4", "space_group": "P-6m2", "property": "orbital make-up of the electronic states", "method": {"name": "r²SCAN+rVV10, with Löwdin's projections of the states", "program": "our DFT code", "known_error": "In our tests on 61 crystals, our DFT code and VASP agreed within 0.05 eV on a centre and 1 point on a share nine times in ten, but another choice of orbitals often changes a share by 10 to 60% of itself, and typically moves a centre by 0.1 eV, or by 0.3 for an early metal's d and 0.7 for a metal's p."}, "notes": ["Our DFT code projects the states on free atoms' orbitals, made orthogonal by Löwdin's method, and our own script averages over energy, so counts and shares are approximate.", "A shell's centre is the mean energy of the middle 80% of its filled states, over all its element's atoms, and its marks are the means around their 10% and 90% points. Its count includes its share of the bonds, so a formally empty shell has one too.", "Energies are from the Fermi level, and states are counted down to −17 eV. A shell may have gaps between its marks, so its centre is a mean and needn't be a level. Weight in a distant band can pull a mark far out, and the centre too.", "Densities of states are of both spins, and are converged to about 5%, except beside narrow peaks and in dips. Those at the Fermi level are averaged over about 0.1 eV, so beside a steep edge they take in its tail.", "The rest of the states lies in shells that aren't named, such as most elements' outer s, or in no orbital, as between the atoms. Most metals' empty p shells aren't projected on, so their neighbours' counts and shares take in part of that weight.", "These states are calculated without spin–orbit coupling, which would split Se 4p, Ta 5d and W 5d.", "The remaining notes are on the crystal's structure and ground state.", "The magnetic orders were compared without spin–orbit coupling, which is strong on Ta, and can change which is lowest."], "caution": "The crystal's structure or ground state is in some doubt; see the notes after the results.", "structure": {"cell": {"a": 3.381, "c": 13.038}, "sites": [["Ta", "1a", 0, 0, 0], ["W", "1b", 0, 0, 0.5], ["Se", "2h", "1/3", "2/3", 0.1295], ["Se", "2i", "2/3", "1/3", 0.3746]], "relaxed_in": "r²SCAN+rVV10", "starting_structure": "a calculated one from the Materials Project"}, "values": {"filled_shells": {"Ta 5d": {"electrons_per_atom": 3.9, "centre_eV": null, "lower_mark_eV": null, "upper_mark_eV": -0.5}, "W 5d": {"electrons_per_atom": 5.0, "centre_eV": -3.07, "lower_mark_eV": null, "upper_mark_eV": -0.8}, "Se 4p": {"electrons_per_atom": 4.3, "centre_eV": -3.41, "lower_mark_eV": -5.7, "upper_mark_eV": -1.4}}, "states_at_the_fermi_level_per_eV_per_atom": 0.26, "mean_states_per_eV_per_atom_in_ranges_from_the_fermi_level": {"−1.5 to 0 eV": 0.5, "−0.3 to 0 eV": 0.24, "0 to 0.3 eV": 0.28, "0 to 1.5 eV": 0.13}, "shares_at_the_fermi_level_percent": {"Ta 5d": 64, "Se 4p": 23, "W 5d": 6, "the rest": 7}, "states_at_the_fermi_level_per_eV_per_atom_of_its_element": {"Ta 5d": 1.01, "W 5d": 0.089, "Se 4p": 0.092}}, "ground_state": {"method": "r²SCAN+rVV10", "program": "our DFT code", "energy_above_hull_meV_per_atom": 19, "magnetic_order": "ferromagnetic", "kind_of_order_is_decided_in_this_method": false}, "notes_on_the_results": {"notes": ["Part of Ta 5d lies far down, among the s bands, which pull its lower mark down to −8.9 eV, and can pull its centre too, which comes out at −3.03 eV, so neither is given as a value.", "Part of W 5d lies far down, among the s bands, which pull its lower mark down to −7.9 eV, so that isn't given as a value.", "Within 1.5 eV of the Fermi level the density of states, per eV and atom and averaged over about 0.1 eV, is highest (0.85) at −1.10 eV. Within 1.5 eV of the Fermi level it is lowest (0.041) at +1.10 eV.", "The remaining notes are on the crystal's structure and ground state.", "The crystal lies 19 meV per atom above another structure of this formula, one from our own calculations in space group Pm.", "The magnetic order is undecided, since the lowest states are too close to rank with confidence. DFT often gives a metal weak moments that the real one lacks, so this one's may not be real.", "Spin–orbit coupling takes the ground state's density of states at the Fermi level from 0.26 to 0.32 per eV per atom."]}, "run_times": {"this_property": ["Our DFT code, r²SCAN+rVV10 single point with density of states, 3 runs (6 atoms, 2,420-point k-mesh for the density of states, spin-polarised): from 33 s (432 k-points) to 74 s (1,296 k-points) on 16 vCPUs (AMD EPYC), summing to 2.4 min."]}}